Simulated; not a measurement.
{"formula": "Sr2Sc2Sb2S", "space_group": "I4/mmm", "property": "magnetic ground state among collinear orders", "method": {"name": "r²SCAN+rVV10", "program": "dft", "known_error": "On metals with no moment on V to Ni or in an f shell in our tests, it told rightly whether a magnet has a net moment or is an antiferromagnet in 4 of 7, gave moments to 7 of 18 that have no magnetic order, and made weak magnets' moments several times too large. Its competing phases and elements may have used any of our builds. Put on one zero, their energies agreed within 0.13 meV per atom in nine of ten, but about one magnetic run in fifty ended in another state."}, "notes": ["The moments are spins alone, and a site's is that within a sphere whose radius is about 0.4 of its atom's shortest bond.", "The values with spin–orbit coupling rest on a further run, with no atom moved and the spins started along c. All the others leave it out.", "The polarisation is averaged over about 0.1 eV."], "caution": "Some of these results are doubtful; see the notes after them.", "structure": {"cell": {"a": 4.851, "c": 16.807}, "sites": [["Sr", "4e", 0, 0, 0.1736], ["Sc", "4c", 0, 0.5, 0], ["Sb", "4e", 0, 0, 0.376], ["S", "2a", 0, 0, 0]], "relaxed_in": "r²SCAN+rVV10", "starting_structure": "a calculated one from the Alexandria database"}, "values": {"magnetic_order": "ferromagnetic", "kind_of_order_is_decided_in_this_method": true, "net_moment_μB_per_formula_unit": 1.42, "magnetisation_T": 0.084, "site_moments_μB": {"Sr": 0.04, "Sc": 0.29}, "spin_polarisation_at_fermi_level_percent": 58, "with_spin_orbit": {"sizes_of_spin_moments_μB": {"Sc": 0.3}, "net_spin_moment_μB_per_formula_unit": 1.49}, "without_it_on_the_same_k_points": {"sizes_of_spin_moments_μB": {"Sc": 0.3}, "net_spin_moment_μB_per_formula_unit": 1.48}, "list_of_orders": [{"order": "parallel spins", "energy_meV_per_magnetic_atom": 0}, {"order": "spins opposed in all of the Sc–Sc pairs at 8.40 Å", "energy_meV_per_magnetic_atom": 2.0}, {"order": "no moments", "energy_meV_per_magnetic_atom": 10.3}]}, "ground_state": {"method": "r²SCAN+rVV10", "program": "dft", "energy_above_hull_meV_per_atom": 96}, "notes_on_the_results": {"notes": ["By their coarse meshes of k-points, the list's energies can be several meV off.", "The pairs that S bridges at over 140° are Sc–S–Sc at 4.85 Å (180°). DFT often gives a metal weak moments that the real one lacks, so this one's may not be real.", "This is the lowest state found from eight collinear starts. The list's distances and energies, per Sc, are from rougher runs with fewer k-points, on the structure relaxed from parallel spins. With the two compared states relaxed and with the full k-points, the best other state lies 5.9 meV per Sc higher."]}}